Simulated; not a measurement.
{"material": "amorphous SiO₂/largely crystalline HfO₂ with an oxide layer of 75% Lu and 25% Dy", "family": "dipole layers between amorphous silica and largely crystalline hafnia", "design": {"dopant": "Dy", "codopant": "Lu", "share": 75}, "added_cations_1e14_per_cm2": {"Dy": 1.81, "Lu": 5.44}, "method": "Learned potentials made this structure. NEP89 quenched the two films, and PET-MAD relaxed them, and then, with every mass set to 25 u, melted the middle of the stack at 5000 K, held it at 3200 K for 4.5 ps, cooled it to 1400 K in 9 ps and then to 100 K, and relaxed it. r²SCAN in our DFT code at 500 eV (PAW, Γ point, dipole correction) then relaxed it for up to 12 steps, towards 0.12 eV/Å. Atoms tagged 0 stayed where the potentials put them, and those tagged 2 moved as one body. The undoped stacks' and crystalline oxides' values were calculated beforehand in our DFT code, with the same PAW files. A threshold shift is the vacuum step of a blank, which is the same stack with a layer of HfO₂, less this stack's. The learned potential is poor for open 4f shells, so it melted Y in place of Dy, and only the DFT relaxation tells the two apart. There Dy is trivalent, with its 4f electrons held in the core, so their levels are left out of the gap.", "check_against_measurements": "This method missed its check: for six elements, differences between mean shifts were 0.32 V off, where 0.25 was allowed and predicting no change gives 0.44. That supports a large change's direction, and not its size. The other quantities are unchecked. Measured with Dy alone, in other stacks: about −0.25 V from a 1 nm cap, of which an unknown share reached the interface (Van Elshocht et al., Journal of Vacuum Science and Technology B 27, 209, 2009). No measured shift was compared for Lu.", "limits": "There is no silicon channel, gate metal or fixed charge, and the layer was put at the interface by hand. The potentials have no explicit long-range electrostatics. PET-MAD's energies favour large dipoles more than r²SCAN's do, so it probably exaggerates differences between layers. The slab's free faces can set its gap. The melt's height is fixed by an assumed volume for each oxide, which the added thickness mostly repeats.", "note": "This is one small glass. Its step scatters from glass to glass by 0.6 to 1.2 V, depending on the layer, so only the mean of many is a prediction. A state's shares are as our DFT code divides it among the atoms, and another division would give other shares.", "caution": "Some of these results are doubtful; see the notes after them.", "zero_of_the_shifts": "The blank only adds HfO₂ to HfO₂, which should shift nothing, yet its vacuum step lies 0.26 ± 0.05 V from that of the stack with no layer, for an unknown cause. So the zero of these shifts is unsure by about that much, and those from the blank were mostly more negative than the measured ones.", "threshold_shift_of_all_cells_V": {"mean": -0.384, "standard_error": 0.072, "cells": 127, "mean_from_the_stack_with_no_layer": -0.117}, "r2SCAN": {"vacuum_step_hafnia_less_silica_eV": -2.046, "slab_gap_eV": 3.506, "highest_filled_state_shares": {"Si": 0.04, "O": 0.96, "Hf": 0.0, "Lu": 0.0, "Dy": 0.0}, "lowest_empty_state_shares": {"Si": 0.0, "O": 0.39, "Hf": 0.61, "Lu": 0.0, "Dy": 0.0}, "threshold_shift_V": 0.205, "largest_force_left_eV_per_angstrom": 0.116, "dopants": {"Dy": {"effective_coordination_number": 5.15, "oxygen_bond_angstrom": 2.234, "share_of_its_oxygens_on_Si": 0.33, "share_of_its_oxygens_on_Hf": 0.56}, "Lu": {"effective_coordination_number": 5.15, "oxygen_bond_angstrom": 2.21, "share_of_its_oxygens_on_Si": 0.43, "share_of_its_oxygens_on_Hf": 0.57}}, "Si_O_Si_bridges": 41, "oxygens_on_one_Si": 15, "O_O_bonds": 0}, "structure_from_the_learned_potentials": {"cell_angstrom": [10.5, 10.5, 29.0], "elements": "Si O O O O Si Si O O O Si O Si O O Si Si O Si Si O O O O O O O Si O O Si O O O O O O O Si O Si Si O O Si O Si O O O O Si O O O O Si O O O Si O O Si O O Si O O Si Si Si O O O O Hf O O Hf Hf O O O O O Hf O O O O O Hf O O O Hf O O O O O O Hf O O Hf Hf Hf O O O O O Hf O O Hf Hf Hf O O Hf O O Hf O O O O Hf Hf O O Hf O Hf O Hf Hf O Hf Hf O Lu Lu Lu O O O O Dy O O Lu Lu Dy O Lu O O O O O", "tags": "11111010010010001101010101001101001111001001101010010010000111100101101111211121121112111212112221221111212212122111111222222121212211222212222211111111111111111111", "positions_angstrom": [[4.036, 1.538, 14.043], [7.174, 3.942, 10.313], [1.629, 7.03, 14.468], [6.038, 8.696, 12.261], [6.906, 0.838, 19.874], [1.683, 9.349, 5.83], [9.548, 6.148, 9.439], [3.358, 4.165, 8.425], [4.925, 0.256, 5.587], [9.506, 7.306, 18.645], [9.61, 0.079, 6.014], [5.833, 0.377, 8.054], [3.976, 1.121, 11.132], [0.012, 7.313, 8.706], [5.95, 8.423, 5.258], [5.747, 9.278, 8.324], [8.556, 3.225, 9.7], [4.091, 2.838, 15.062], [7.364, 8.308, 6.102], [9.153, 6.458, 12.406], [2.105, 6.207, 7.673], [0.042, 5.744, 12.853], [8.967, 1.576, 5.836], [8.772, 10.489, 18.226], [4.511, 8.769, 7.378], [5.558, 8.896, 9.838], [7.072, 8.589, 7.685], [4.584, 9.181, 5.784], [0.741, 9.632, 12.193], [2.524, 5.49, 12.455], [1.116, 0.447, 8.135], [9.248, 2.375, 10.93], [8.209, 4.13, 6.526], [3.106, 8.949, 5.106], [1.412, 6.812, 17.891], [3.758, 7.52, 12.238], [9.67, 4.465, 9.556], [6.324, 3.443, 12.779], [8.014, 2.541, 6.758], [8.266, 6.064, 8.426], [5.266, 7.254, 12.691], [0.682, 6.831, 7.301], [0.907, 7.991, 6.223], [1.887, 7.918, 10.711], [6.306, 9.729, 11.004], [1.533, 2.036, 8.12], [1.723, 9.485, 10.911], [8.243, 2.182, 8.33], [1.579, 5.489, 10.183], [2.145, 10.183, 7.141], [6.48, 2.259, 6.35], [1.501, 5.649, 13.7], [10.131, 0.107, 7.571], [10.202, 5.732, 6.645], [7.861, 9.94, 10.858], [7.892, 6.78, 5.933], [8.597, 5.654, 6.876], [3.987, 2.076, 7.16], [8.492, 9.428, 5.694], [9.209, 6.857, 10.843], [2.735, 6.553, 11.173], [3.806, 6.255, 9.92], [3.744, 1.974, 12.487], [5.31, 1.259, 6.791], [0.48, 10.253, 5.136], [3.548, 1.914, 9.789], [3.064, 2.584, 8.358], [1.057, 10.355, 9.673], [5.959, 5.968, 11.938], [2.675, 5.5, 8.993], [6.839, 4.597, 11.792], [10.486, 6.083, 18.267], [10.401, 2.241, 16.281], [5.523, 0.861, 14.185], [1.85, 9.372, 22.08], [8.82, 3.076, 14.372], [8.783, 3.411, 16.647], [5.27, 9.653, 17.982], [8.848, 9.372, 22.078], [6.972, 0.228, 17.419], [2.099, 7.192, 19.815], [3.6, 9.046, 23.892], [3.874, 0.011, 20.241], [4.819, 5.816, 17.412], [3.113, 8.729, 15.991], [1.846, 1.4, 21.878], [6.882, 2.412, 14.362], [3.186, 2.364, 19.827], [6.819, 3.745, 15.905], [5.349, 4.121, 22.078], [7.128, 5.526, 20.282], [8.85, 4.124, 22.082], [5.334, 9.059, 19.797], [1.918, 0.683, 17.621], [3.599, 1.354, 23.833], [0.098, 6.606, 23.843], [3.601, 10.485, 22.362], [0.518, 2.426, 19.43], [7.1, 6.604, 23.838], [1.85, 4.124, 22.077], [0.534, 5.459, 19.764], [7.877, 1.332, 15.955], [5.459, 1.702, 17.686], [5.19, 1.943, 19.658], [0.102, 3.794, 23.892], [6.927, 9.156, 16.154], [5.349, 7.9, 23.468], [0.098, 10.487, 22.363], [9.74, 0.91, 14.888], [7.098, 3.795, 23.894], [0.046, 0.104, 20.32], [0.098, 9.048, 23.892], [8.847, 1.401, 21.882], [2.62, 3.718, 17.462], [5.236, 5.792, 19.366], [8.355, 2.785, 18.418], [3.295, 5.271, 20.164], [9.046, 1.342, 19.617], [8.017, 7.29, 19.92], [8.848, 7.901, 23.469], [8.85, 6.652, 21.884], [3.601, 6.604, 23.84], [5.349, 2.649, 23.468], [5.347, 1.4, 21.882], [0.099, 1.354, 23.835], [1.959, 3.799, 19.296], [7.097, 9.046, 23.893], [6.399, 7.408, 18.729], [5.347, 6.648, 21.885], [8.29, 0.415, 13.508], [8.849, 2.649, 23.468], [1.848, 7.902, 23.472], [7.162, 8.898, 20.584], [5.413, 3.816, 19.109], [0.1, 5.239, 22.369], [5.35, 9.371, 22.076], [3.6, 5.238, 22.367], [7.1, 1.353, 23.839], [1.873, 0.665, 19.585], [7.1, 5.236, 22.366], [1.848, 6.652, 21.887], [1.849, 2.649, 23.464], [7.1, 10.487, 22.365], [3.599, 3.795, 23.892], [10.152, 3.527, 12.816], [1.451, 9.13, 17.119], [9.509, 0.375, 11.677], [8.316, 5.022, 12.403], [5.554, 7.377, 14.292], [1.772, 9.034, 19.272], [2.761, 0.702, 14.575], [7.269, 9.037, 14.076], [1.28, 4.165, 14.368], [0.338, 9.776, 15.332], [2.002, 9.085, 14.083], [4.902, 3.717, 16.905], [5.045, 7.889, 16.491], [8.656, 7.605, 13.354], [1.981, 2.423, 15.898], [0.199, 1.541, 13.291], [4.015, 7.575, 19.653], [9.856, 5.02, 17.268], [5.531, 0.648, 11.149], [3.115, 10.241, 11.272]]}, "structure_after_r2SCAN": {"cell_angstrom": [10.5, 10.5, 29.0], "elements": "Si O O O O Si Si O O O Si O Si O O Si Si O Si Si O O O O O O O Si O O Si O O O O O O O Si O Si Si O O Si O Si O O O O Si O O O O Si O O O Si O O Si O O Si O O Si Si Si O O O O Hf O O Hf Hf O O O O O Hf O O O O O Hf O O O Hf O O O O O O Hf O O Hf Hf Hf O O O O O Hf O O Hf Hf Hf O O Hf O O Hf O O O O Hf Hf O O Hf O Hf O Hf Hf O Hf Hf O Lu Lu Lu O O O O Dy O O Lu Lu Dy O Lu O O O O O", "tags": "11111010010010001101010101001101001111001001101010010010000111100101101111211121121112111212112221221111212212122111111222222121212211222212222211111111111111111111", "positions_angstrom": [[4.071, 1.472, 13.988], [7.168, 3.958, 10.264], [1.66, 6.953, 14.453], [6.071, 8.671, 12.237], [6.842, 0.923, 20.019], [1.683, 9.349, 5.83], [9.546, 6.15, 9.435], [3.358, 4.165, 8.425], [4.925, 0.256, 5.587], [9.356, 7.26, 18.448], [9.61, 0.079, 6.014], [5.833, 0.377, 8.054], [4.02, 1.09, 11.089], [0.012, 7.313, 8.706], [5.95, 8.423, 5.258], [5.747, 9.278, 8.324], [8.546, 3.23, 9.671], [4.111, 2.78, 14.987], [7.364, 8.308, 6.102], [9.171, 6.417, 12.396], [2.105, 6.207, 7.673], [0.071, 5.702, 12.814], [8.967, 1.576, 5.836], [8.59, 10.415, 18.273], [4.511, 8.769, 7.378], [5.543, 8.867, 9.828], [7.072, 8.589, 7.685], [4.584, 9.181, 5.784], [0.779, 9.575, 12.164], [2.569, 5.461, 12.428], [1.116, 0.447, 8.135], [9.228, 2.354, 10.879], [8.209, 4.13, 6.526], [3.106, 8.949, 5.106], [1.312, 6.836, 17.779], [3.749, 7.533, 12.26], [9.674, 4.463, 9.56], [6.326, 3.401, 12.698], [8.014, 2.541, 6.758], [8.266, 6.064, 8.426], [5.272, 7.252, 12.68], [0.682, 6.831, 7.301], [0.907, 7.991, 6.223], [1.927, 7.902, 10.661], [6.336, 9.691, 10.967], [1.533, 2.036, 8.12], [1.759, 9.461, 10.883], [8.243, 2.182, 8.33], [1.58, 5.484, 10.182], [2.145, 10.183, 7.141], [6.48, 2.259, 6.35], [1.527, 5.589, 13.661], [10.131, 0.107, 7.571], [10.202, 5.732, 6.645], [7.887, 9.875, 10.763], [7.892, 6.78, 5.933], [8.597, 5.654, 6.876], [3.987, 2.076, 7.16], [8.492, 9.428, 5.694], [9.218, 6.856, 10.844], [2.748, 6.538, 11.16], [3.818, 6.244, 9.917], [3.789, 1.938, 12.442], [5.31, 1.259, 6.791], [0.48, 10.253, 5.136], [3.564, 1.901, 9.772], [3.064, 2.584, 8.358], [1.048, 10.35, 9.675], [5.945, 5.952, 11.931], [2.675, 5.5, 8.993], [6.835, 4.589, 11.752], [10.395, 6.076, 18.142], [10.419, 2.165, 16.142], [5.552, 0.779, 14.134], [1.715, 9.53, 21.999], [8.864, 3.0, 14.241], [8.811, 3.336, 16.497], [5.254, 9.697, 17.958], [8.713, 9.53, 21.997], [6.934, 0.21, 17.265], [1.979, 7.215, 19.704], [3.465, 9.204, 23.812], [3.762, 0.058, 20.153], [4.822, 5.767, 17.29], [3.109, 8.712, 15.957], [1.71, 1.557, 21.797], [6.943, 2.319, 14.219], [3.096, 2.392, 19.73], [6.852, 3.626, 15.776], [5.214, 4.278, 21.997], [7.003, 5.601, 20.209], [8.715, 4.282, 22.001], [5.204, 9.055, 19.749], [1.872, 0.679, 17.529], [3.464, 1.511, 23.752], [-0.037, 6.763, 23.762], [3.466, 10.642, 22.281], [0.446, 2.479, 19.283], [6.964, 6.762, 23.757], [1.715, 4.281, 21.996], [0.434, 5.506, 19.662], [7.943, 1.22, 15.808], [5.467, 1.697, 17.619], [5.106, 1.927, 19.579], [-0.033, 3.952, 23.811], [6.89, 9.099, 16.106], [5.214, 8.057, 23.387], [-0.037, 10.644, 22.282], [9.808, 0.858, 14.714], [6.963, 3.952, 23.813], [-0.064, 0.195, 20.244], [-0.037, 9.205, 23.81], [8.712, 1.558, 21.801], [2.63, 3.702, 17.357], [5.132, 5.787, 19.247], [8.281, 2.711, 18.244], [3.187, 5.329, 20.076], [8.904, 1.369, 19.564], [7.903, 7.338, 19.785], [8.713, 8.058, 23.388], [8.715, 6.809, 21.803], [3.465, 6.761, 23.759], [5.213, 2.806, 23.387], [5.212, 1.557, 21.801], [-0.036, 1.511, 23.754], [1.893, 3.82, 19.162], [6.962, 9.203, 23.812], [6.287, 7.422, 18.611], [5.212, 6.805, 21.804], [8.326, 0.368, 13.366], [8.714, 2.806, 23.387], [1.713, 8.059, 23.391], [7.019, 8.872, 20.539], [5.322, 3.808, 19.058], [-0.036, 5.396, 22.288], [5.215, 9.528, 21.995], [3.465, 5.395, 22.286], [6.965, 1.51, 23.758], [1.765, 0.709, 19.478], [6.964, 5.394, 22.286], [1.713, 6.809, 21.806], [1.714, 2.806, 23.383], [6.965, 10.644, 22.284], [3.464, 3.952, 23.811], [10.177, 3.489, 12.678], [1.41, 9.125, 17.022], [9.561, 0.323, 11.528], [8.318, 4.994, 12.363], [5.559, 7.386, 14.274], [1.631, 9.06, 19.222], [2.796, 0.631, 14.499], [7.31, 9.009, 14.045], [1.305, 4.099, 14.302], [0.363, 9.726, 15.205], [2.107, 8.984, 13.998], [4.944, 3.673, 16.805], [5.038, 7.867, 16.475], [8.675, 7.531, 13.383], [1.994, 2.425, 15.792], [0.255, 1.515, 13.127], [3.891, 7.591, 19.423], [9.854, 4.952, 17.153], [5.575, 0.62, 11.11], [3.156, 10.21, 11.216]]}, "notes_on_the_results": {"known_limit": "Where our DFT code holds a lanthanide's 4f shell in the core, it uses pslibrary's PAW files with an added f projector. That projector was set by agreement with VASP, so a repeat in VASP isn't wholly independent. "}, "run_times": ["melt and quench of 2 cells with the learned potential PET-MAD, 64 runs (164 atoms): 2,667 to 5,602 s each on 4 vCPUs (AMD EPYC, Intel Xeon).", "r²SCAN relaxation in our DFT code, 127 runs (164 atoms): 112 to 2,844 s each on 16 vCPUs (AMD EPYC, Intel Xeon).", "HSE06 single point in our DFT code, 4 runs (164 atoms): 563 to 2,771 s each on 16 vCPUs (AMD EPYC, Intel Xeon)."]}